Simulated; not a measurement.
{"film": "amorphous In–Al–Zn oxide (In:Al:Zn = 3:1:2)", "defect": "an oxygen vacancy", "series": "Oxygen vacancies in amorphous In–Al–Zn oxide (In:Al:Zn = 3:1:2), from site to site", "method": "Plane-wave PAW DFT in our DFT code, at the one k-point (¼, ¼, ¼) and at the film's own fixed lattice. r²SCAN found the structures, with the middle of a smooth cutoff at 330 eV in the searches and then at 540 eV. HSE06, DD-PBE0 and HISS are single points at those structures, at 510 eV. DD-PBE0 has 1/ε∞ = 0.274 of exact exchange, by the film's calculated ε∞, and HISS is a double range-separated hybrid. An even number of electrons was relaxed without spin, and then tested for a lower magnetic state in r²SCAN, but in the hybrids only at saddles with a narrow gap. \"HSE06, relaxed\" is no single point, but has each structure converged again in HSE06. At each charge DFT relaxed starting structures about the site, and for a full shell that stayed there a learned potential proposed more. The lowest form at the site was taken, which needn't be the lowest in the cell. Where hops were searched, it then settled, step by step, into any lower minimum that it reaches with its electrons kept, either over less than 0.2 eV or, if that minimum is no hop away, by a way no higher than its lowest hop. Values are for the settled form unless they say otherwise. A vacancy lies at that O site of the perfect film which is left over when all O are matched to those by the least movement, so it can move while trapped electrons stay on some of the same metals. An ionised one often settles at another site, and its main level then includes that move. Annealing, which wasn't done, would let an ionised one find lower sites and the glass close up further about it, and so raise its levels. Where no other start held two electrons, some moved metals or an O by 1 to 3 Å to make room for them, and how fast such a form arises is unknown. A formation energy has the Fermi level at the conduction edge, counts O from ½O₂ and H from ½H₂ at rest, and has Kumagai and Oba's correction for a charge's images. A level (q/q′) is the Fermi level at which those charges tie. Levels are counted from the same method's conduction edge in the perfect cell, with its atoms at rest, so a negative one is in the gap and a positive one in the band. That edge is at Γ, from a 2×2×2 mesh. Electrons that spread over more than a quarter of the atoms are the band's, and give no value. Atoms' shares and charges, lengths and harmonic wavenumbers are r²SCAN's. A free energy adds the ideal gas and three modes for each atom that comes or goes, and no other change in the film's vibrations or edges. To see whether the glass itself had relaxed, each full shell's form was undone, with any missing O put back in the best of up to 25 holes. A form one hop away wasn't, and may include such a gain. It's the end of one of the lowest few hops, and others may end lower. A metal counts as bonded to O and to H within 2.65 and 2.45 Å for In, 2.35 and 2.2 Å for Al and 2.5 and 2.25 Å for Zn. A bond to O is broken or made if it passes that by 0.15 Å on both sides. Coordinates are in Å from the O, the vacant site, the H or the middle of two H.", "film's_making": "The film is modelled by 6 cubic and periodic cells of 154 atoms, with no surface and no hydrogen of their own. They're fully oxidised (In at +3, Al at +3, Zn at +2), so no cation dopes them, and they have no carriers. A learned potential cooled each from a melt, at 30 K/ps from 1,900 to 700 K, at no pressure. Its cations began mixed at random, and cells so small can't show whether they would separate. r²SCAN relaxed the cells to zero pressure, though a cube keeps a shear stress, mostly of 1 to 2 GPa, and aged them: it put a vacancy (neutral, and +2) or a proton at each O, or a hydride beside each metal atom, relaxed, undid that and relaxed again, and kept forms that were over 0.04 eV lower with no O–O or metal–metal bond. A wider search can still find lower ones. A sputtered or ALD film isn't made so, and its structure may differ.", "known_errors": "A random sample of defects was repeated, across some tens of amorphous oxides of In or Sn with various other cations. At the same structures, 34 r²SCAN levels differed in VASP by 0.03 eV, and 70 formation energies by 0.05 (root mean squares; 2 and 4% of the gap). From each method's conduction edge, 136 levels lay on average 0.53 eV higher in r²SCAN than in the RPA with G₀W₀'s edge, and 0.38 higher in HSE06 (20 and 14% of G₀W₀'s gap). DD-PBE0's and HISS's differed from the RPA's by 2 and 4% of it (root mean squares), though their gaps are 19 and 23% wider. None of those was a one-electron level, or that of a hydroxyl's own search. The following tests are of the same methods in amorphous In–Ga–Zn oxides, and not in this film. At 34 sites r²SCAN's search was repeated with twice the effort and another seed. Of their 60 forms, 49 kept their energy within 0.05 eV. Seven came out lower, by up to 0.4 eV (about 30% of r²SCAN's gap), and four higher, by up to 0.75. Forms in five compositions were relaxed again in cells eight times as large, in r²SCAN at the lower cutoff and with no new search. Some bare vacancies then gave their electrons to the band, and fell by 0.4 to 1.5 eV (30% of r²SCAN's gap or more), so the small cell can hold forms that a film wouldn't. They were all three neutral ones whose filled level lay within 0.3 eV of the conduction edge, three of 13 from there to 0.7, and seven of nine at +1 within 0.6, but none of 13 deeper forms. With electrons kept at the defect, 39 levels moved by 0.05 eV (root mean square; 4% of that gap), and 81 formation energies by 0.06, but 20 others, in which more than five atoms move over 0.5 Å, by 0.18 (15%). Where the ionised vacancy barely stays at its site, how far it settles depends on the search. ", "lab_check": "Nothing that this method gives for defects in this film has been checked against measurements. Against six measured amorphous oxides with Sn or Mg, HSE06's gaps were on average 31% too narrow, and HISS's and DD-PBE0's 12 and 15% off (root mean squares). What follows is of the same method in oxides of In, Ga and Zn alone. We found no measured thermodynamic level or formation energy of this defect in an amorphous film, so those and their trends with composition are unchecked. In crystalline ZnO, each method makes the vacancy deep, with no stable +1 charge, as is observed. Its filled level's depth there was 32% (1.0 eV) less than its absorption peak's energy in HSE06, which misses our bar of 0.8 eV, and 9 to 11% less in DD-PBE0 and HISS. With no bar set, 53 neutral vacancies' filled levels in amorphous InGaZnO₄ were compared with the mean optical depths of states in two sorts of transistor, which were put down to vacancies only by comparison with DFT. On average HSE06's were 17 and 31% too shallow, DD-PBE0's 36 and 13% too deep, and HISS's within 15%. HSE06's gap of amorphous InGaZnO₄ is 21% under measured ones, and DD-PBE0's and HISS's are 8 to 9% over.", "cell": {"atoms": "In33 Al11 Zn22 O88", "side_Å": 12.61, "film's_density_g/cm³": 5.88}, "site": "cell 5, site 66 (Al2Zn), an O that was chosen at random, apart from its cell's others", "that_O_in_the_perfect_film": {"its_metals_(and_how_many_O_each_has)": "Al at 1.74 Å (4 O), Al at 1.75 Å (4 O), Zn at 1.98 Å (4 O)", "Bader_charge_e": -1.63, "electron's_potential_energy_over_the_mean_at_O_eV": -0.72, "atoms_within_3.5_Å_xyz": "O 0.00 0.00 0.00; Al 0.12 1.64 0.58; Al -1.32 -0.95 0.63; Zn 1.47 -0.99 -0.89; O 1.67 2.24 0.02; O -1.86 -1.96 -0.76; O -0.86 -1.90 1.99; O 0.20 1.75 2.32; O -2.87 -0.09 0.82; O -1.09 2.78 0.01; O 2.34 0.25 -2.16; O 1.18 -2.84 -1.27; Zn -2.83 1.76 0.08; In 3.30 0.83 0.33; O 3.21 -1.30 0.22; O 0.06 2.45 -2.46"}, "cell's_gap_eV": {"r²SCAN": 1.46, "HSE06": 2.54, "DD-PBE0": 3.46, "HISS": 3.43, "HSE06, relaxed": 2.64}, "calculated_static_permittivity_in_the_correction": 13.8, "charges": [{"charge": "+2", "starting_structures": "26, of which 13 went to another place or bonding", "has_settled_at_another_O_site": {"its_metals_(and_how_many_O_each_has)": "Zn at 1.97 Å (4 O), Zn at 2.02 Å (5 O), In at 2.12 Å (6 O), In at 2.25 Å (6 O)", "Bader_charge_e": -1.28, "electron's_potential_energy_over_the_mean_at_O_eV": 0.02}, "from_the_chosen_site_Å": 5.16, "film's_change": {"furthest_move": "O by 2.91 Å", "move_over_0.5_Å": "3 O and 2 In", "bonds_broken": "3 In–O, 1 Al–O and 3 Zn–O", "bonds_made": "1 In–O, 3 Al–O and 2 Zn–O"}, "atoms_within_3.5_Å_xyz": "Zn 0.61 0.23 1.94; Zn 0.38 1.78 -1.33; O 1.47 1.59 0.87; O -1.45 -0.47 1.87; O 0.08 0.35 -2.58; In -2.61 -0.34 0.00; O -1.41 -1.90 -1.52; In 2.36 -1.68 0.24; O 2.79 -0.08 -0.93; O 1.54 -1.40 2.12; Al 2.81 1.56 -0.30; Al -0.16 -3.10 -1.04; O 1.42 -2.54 -1.58; Al -1.02 -0.96 -3.00; O -0.18 -3.24 0.69; O -2.87 1.73 0.29; O -0.97 3.06 -1.24", "formation_energy_eV": {"r²SCAN": 3.42, "HSE06": 3.67, "DD-PBE0": 4.54, "HISS": 4.87, "HSE06, relaxed": 3.8}, "of_which_the_images'_correction_in_r²SCAN_eV": 0.44, "a_lower_form_one_hop_away": {"hop": "the vacancy moves", "barrier_in_r²SCAN_eV": 0.93, "formation_energy_eV": {"r²SCAN": 2.86, "HSE06": 2.83, "DD-PBE0": 3.63, "HISS": 3.58, "HSE06, relaxed": 2.92}}, "formation_energy_at_the_chosen_site,_before_it_settles_eV": {"r²SCAN": 4.8, "HSE06": 4.99, "DD-PBE0": 5.84, "HISS": 6.2, "HSE06, relaxed": 5.14}}, {"charge": "+1", "starting_structures": "3, of which 2 gave electrons to the conduction band", "trapped_electrons": "weren't traced to particular atoms", "film's_change": {"furthest_move": "Zn by 0.66 Å", "move_over_0.5_Å": "1 Zn"}, "formation_energy_eV": {"r²SCAN": 6.66, "HSE06": 6.76, "DD-PBE0": 7.2, "HISS": 7.55, "HSE06, relaxed": 6.82}, "of_which_the_images'_correction_in_r²SCAN_eV": 0.12}, {"charge": "0", "starting_structures": "26, of which 6 gave electrons to the conduction band", "trapped_electrons": {"of_the_highest_filled_level": "Al with 3 O has 8%, Al with 3 O has 8%, Zn with 3 O has 7%", "closest_of_those_metals": "Al–Al at 2.71 Å, against 2.97 in the perfect film"}, "film's_change": {"furthest_move": "Zn by 0.25 Å"}, "atoms_within_3.5_Å_xyz": "Al 0.06 1.50 0.56; Al -1.24 -0.88 0.62; Zn 1.27 -0.92 -0.72; O 1.61 2.14 0.01; O -1.78 -1.88 -0.77; O -0.79 -1.87 1.96; O 0.18 1.68 2.31; O -1.09 2.73 0.01; O -2.85 -0.11 0.82; O 2.22 0.20 -2.08; O 1.15 -2.79 -1.24; Zn -2.84 1.76 0.11; In 3.28 0.79 0.34; O 3.16 -1.32 0.28; O 0.04 2.45 -2.48", "trapped_electrons'_Kohn–Sham_level_eV": {"r²SCAN": -1.42, "HSE06": -2.16, "DD-PBE0": -3.03, "HISS": -2.79, "HSE06, relaxed": -2.16}, "formation_energy_eV": {"r²SCAN": 5.78, "HSE06": 5.55, "DD-PBE0": 5.61, "HISS": 6.07, "HSE06, relaxed": 5.56}, "a_lower_form_one_hop_away": {"hop": "the vacancy moves", "barrier_in_r²SCAN_eV": 0.37, "formation_energy_eV": {"r²SCAN": 5.12, "HSE06": 4.87, "DD-PBE0": 4.93, "HISS": 5.34, "HSE06, relaxed": 4.89}}}], "level_(+2/0)_from_the_conduction_edge_eV": {"r²SCAN": 1.18, "HSE06": 0.94, "DD-PBE0": 0.54, "HISS": 0.6, "HSE06, relaxed": 0.88}, "that_level_with_the_lower_forms_one_hop_away_eV": {"r²SCAN": 1.13, "HSE06": 1.02, "DD-PBE0": 0.65, "HISS": 0.88, "HSE06, relaxed": 0.98}, "stable_charge_at_the_conduction_edge,_before_any_hop": {"r²SCAN": "+2", "HSE06": "+2", "DD-PBE0": "+2", "HISS": "+2", "HSE06, relaxed": "+2"}, "those_methods_agree_on_it": true, "levels_with_every_charge_at_the_chosen_site_eV": {"(+2/0)": {"r²SCAN": 0.49, "HSE06": 0.28, "DD-PBE0": -0.12, "HISS": -0.06, "HSE06, relaxed": 0.21}, "(+2/+1)": {"r²SCAN": 1.86, "HSE06": 1.77, "DD-PBE0": 1.36, "HISS": 1.35, "HSE06, relaxed": 1.68}, "(+1/0)": {"r²SCAN": -0.88, "HSE06": -1.2, "DD-PBE0": -1.59, "HISS": -1.48, "HSE06, relaxed": -1.26}}, "correlation_energy_U_there,_the_second_electron's_level_less_the_first's_eV": {"r²SCAN": -2.74, "HSE06": -2.98, "DD-PBE0": -2.95, "HISS": -2.83, "HSE06, relaxed": -2.94}, "repeats": [{"method": "Exact exchange with RPA correlation in our DFT code, on r²SCAN's orbitals, with a screening cutoff of 200 eV and at the same k-point and structures. The program warns of so coarse a mesh, but in one InGaZnO₄ cell a 2×2×2 one moved a level and two barriers by under 0.01 eV (about 1% of a barrier). The gap and the edge are G₀W₀'s, on r²SCAN, with a 2×2×2 mesh and a screening cutoff of 100 eV, and the images' correction is r²SCAN's.", "cell's_gap_eV": 2.91, "level_(+2/0)_from_the_conduction_edge_eV": 0.58}], "note_on_the_runs": "A run of rough relaxations has up to four, with the time of all and the steps of the longest.", "run_times": ["rough r²SCAN relaxations of a search, in our DFT code, 34 runs (153 to 154 atoms): 67 to 1,821 s each on 4 vCPUs (AMD EPYC, Intel Xeon).", "relaxations with a learned potential, and not DFT, 2 runs (153 atoms): 8 to 13 s each on one shared H100.", "r²SCAN relaxation and single point, in our DFT code, 5 runs (153 to 154 atoms): 152 to 778 s each on 8 vCPUs (AMD EPYC, Intel Xeon).", "single points in HSE06, DD-PBE0, HISS, with the search for lower states, in our DFT code, 5 runs (153 to 154 atoms): 40 to 101 s each on one H100.", "HSE06 relaxation and single point, in our DFT code, 5 runs (153 to 154 atoms): 21 to 42 s each on one H100.", "the molecule O₂ in each method, in our DFT code (2 atoms): 195 s on 8 vCPUs (AMD EPYC).", "r²SCAN force constants by finite differences, in our DFT code (154 atoms): 373 s on 8 vCPUs (Intel Xeon).", "single point with r²SCAN, then GW, in our DFT code (154 atoms): 35 s on one H100.", "single point with r²SCAN, then the RPA, in our DFT code, 2 runs (153 atoms): 77 to 82 s each on one H100.", "single points in r²SCAN, HSE06, DD-PBE0, HISS, with the search for lower states, in our DFT code (154 atoms): 115 s on one H100.", "single points in HSE06, with the search for lower states, in our DFT code (154 atoms): 33 s on one H100."]}